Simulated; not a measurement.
{"formula": "Sm2MgIrO6", "space_group": "P2_1/c", "property": "magnetic ordering temperature, exchange couplings and magnons", "method": {"name": "r²SCAN fit to collinear orders' energies, with a classical Monte Carlo", "program": "Our DFT code and UppASD 6.0.2", "known_error": "On insulators in our tests, it came within a quarter of the measured ordering temperature for 8 of 17, and was mostly too high."}, "notes": ["These values belong to the calculated collinear order, which may well not be the real one, and another order would have others.", "The couplings are from the energies of collinear orders, with the relaxed crystal held. 18 runs were made, in cells of up to 40 atoms. The k-meshes have 36 to 72 points.", "The magnons are from linear spin-wave theory without anisotropy.", "The Curie–Weiss temperature is much rougher than an ordering temperature, and can have the wrong sign where couplings compete.", "A coupling's neighbours are the number of such pairs that an atom of its first site has, on average.", "With the same couplings, quantum spins S would have mean-field and Curie–Weiss temperatures (S + 1)/S times as large as these classical ones.", "The values leave out spin–orbit coupling.", "The remaining notes are on the crystal's structure and ground state.", "Sm is calculated as trivalent, with its 4f electrons held in the core, so their moment and levels are left out. Its PAW file is pslibrary's, regenerated with an added f projector that was set by agreement with VASP.", "Sm's empty 4f level may really lie below the conduction band, and narrow the gap.", "The ground state's values with spin–orbit coupling are our DFT code's without it, plus the changes that VASP finds in r²SCAN, since our DFT code can't add it with our PAW files that hold 4f electrons in the core.", "The magnetic orders were compared without spin–orbit coupling, which is strong on Ir, and can change which is lowest.", "r²SCAN can choose the wrong magnetic order, or give one to a crystal that really has none."], "caution": "The crystal's structure or ground state is in some doubt; see the notes after the results.", "values": {"neel_temperature_without_4f_moments_K": 18, "mean_field_temperature_without_4f_moments_K": 24, "curie_weiss_temperature_without_4f_moments_K": 8.2, "model_keeps_the_order": true, "magnon_bandwidth_meV": 21, "fastest_magnon_speed_km_per_s": 5.0, "slowest_magnon_speed_km_per_s": 2.1, "mean_spins_with_what_they_induce_μB": {"Ir": 1.0}, "chief_couplings": [{"pair": "Ir–Ir", "distance_Å": 5.39, "neighbours": 2, "spins": "opposed", "J_meV": 0.3}, {"pair": "Ir–Ir", "distance_Å": 5.5, "neighbours": 4, "spins": "parallel", "J_meV": 1.05}, {"pair": "Ir–Ir", "distance_Å": 5.5, "neighbours": 4, "spins": "opposed", "J_meV": -0.52}, {"pair": "Ir–Ir", "distance_Å": 7.69, "neighbours": 2, "spins": "opposed", "J_meV": -0.3}]}, "structure": {"cell": {"a": 5.386, "b": 5.723, "c": 9.399, "beta": 125.06}, "sites": [["Sm", "4e", 0.27, 0.0689, 0.748], ["Mg", "2a", 0, 0, 0], ["Ir", "2d", 0.5, 0, 0.5], ["O", "4e", 0.1487, 0.0311, 0.2528], ["O", "4e", 0.2473, 0.7011, 0.0547], ["O", "4e", 0.3659, 0.2044, 0.053]], "relaxed_in": "r²SCAN", "starting_structure": "a calculated one from the Materials Project"}, "ground_state": {"method": "r²SCAN", "program": "our DFT code", "energy_above_hull_meV_per_atom": 0, "magnetic_order_without_4f_moments": "antiferromagnetic"}, "notes_on_the_results": {"notes": ["They are fitted to E = −Σ J e·e over pairs of unit vectors, so a positive J favours parallel spins. There are 7 couplings, out to 9.4 Å, which take in those of longer bonds. Of the couplings, 3 are too small to tell from none, and taken as none. The fit has no separate term for one bond within that reach. The fit misses the energies by 0.22 meV per spin, where those energies span 6.3 meV per spin. So large a misfit could hide weak couplings that matter, so the results are rough. The 4f spins of Sm are left out, since those electrons are held in the core. So these results are for the other spins alone. In the real crystal the 4f spins couple to those, which can change the order, its temperature and its magnons, most where the other spins' own couplings are weak.", "All of one atom's couplings add up to: Ir +6.26 meV. In such a sum each counts as positive where it favours this order. In the model, parallel spins lie 2.1 meV per spin above this order, with the structure held.", "In the model this order is stable against every small turn, so no spiral, canting or other order lies lower.", "The remaining notes are on the crystal's structure and ground state.", "The ground state's band edges weren't searched for again with spin–orbit coupling, so its gap with that may be too wide.", "Without a U, the gap in r²SCAN of a compound with moments on an open d shell can be several times too narrow.", "Spin–orbit coupling takes the ground state's largest spin moment from 0.45 to 0.28 μB, as VASP has it in r²SCAN."]}, "run_times": {"this_property": ["Our DFT code, r²SCAN single point, 18 runs (spin-polarised): from 11 s (20 atoms, 72 k-points) to 45 s (40 atoms, 48 k-points) on 16 vCPUs (AMD EPYC), summing to 8.1 min.", "UppASD, classical Heisenberg Monte Carlo temperature scan with the model's ground state and spin waves (4 spins and 24 couplings per cell, supercells of some thousands of spins): 14 s on 16 vCPUs (Intel Xeon).", "Together these used 2.2 vCPU-hours."]}}